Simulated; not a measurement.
{"formula": "BaCa(CO3)2", "space_group": "P2_1/m", "property": "second-order optical susceptibility", "method": {"name": "the symmetry of the structure as r²SCAN relaxed it, within 0.03 Å", "program": "dft", "known_error": "It is exact for that structure, but the relaxation can lose a weak distortion, and can't find one that the starting structure's symmetry forbids."}, "notes": ["The remaining notes are on the crystal's structure and ground state.", "The gap in r²SCAN is typically 20 to 30% too narrow, by our tests."], "structure": {"cell": {"a": 6.541, "b": 5.249, "c": 8.093, "beta": 106.22}, "sites": [["Ba", "2e", 0.2102, 0.25, 0.3518], ["Ca", "2e", 0.3038, 0.25, 0.8767], ["C", "2e", 0.7478, 0.25, 0.399], ["C", "2e", 0.7531, 0.25, 0.8854], ["O", "2e", 0.6402, 0.25, 0.5086], ["O", "2e", 0.9374, 0.25, 0.8638], ["O", "4f", 0.1923, 0.5382, 0.6538], ["O", "4f", 0.3475, 0.5394, 0.1063]], "relaxed_in": "r²SCAN", "starting_structure": "a calculated one from the Materials Project"}, "values": {"powder_d_pm_per_V": 0.0, "largest_d_with_pump_and_harmonic_polarised_alike_pm_per_V": 0.0}, "ground_state": {"method": "r²SCAN", "program": "dft", "energy_above_hull_meV_per_atom": 0, "magnetic_order": "none"}, "notes_on_the_results": {"notes": ["It is zero, since the crystal has an inversion centre.", "The remaining notes are on the crystal's structure and ground state.", "The crystal's relaxation began in space group P2_1 with 20 atoms in the primitive cell, and ended within 0.03 Å of the higher symmetry of space group P2_1/m."]}}